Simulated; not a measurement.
{"formula": "Mg2ZnF6", "space_group": "P-3m1", "property": "lattice thermal conductivity", "of": {"temperature_K": 600}, "method": {"name": "the phonons' Boltzmann equation with three-phonon, four-phonon and isotope scattering, and wave-like tunnelling between branches, on forces from r²SCAN", "program": "The DFT code, phono3py 4.13 and FourPhonon 1.3, with our own scripts for the force constants", "known_error": "In our test of r²SCAN near 300 K on 7 crystals with such strongly damped phonons, it was typically a factor of 1.4 from the measured value, and mostly too low."}, "notes": ["The crystal is taken as perfectly ordered, and any mixing of its elements on one kind of site, as in a solid solution, would usually lower the conductivity, and greatly if their masses differ widely.", "The conductivity is a mean over directions, for the perfect lattice as it is at 0 K, whether or not that survives to this temperature.", "The force constants were fitted to the forces in 52 randomly displaced supercells, with Born charges found by perturbation theory with r²SCAN.", "The strongest bonds set the cubic forces' share, which says little of a loosely held atom.", "The carriers' medians are weighted by the heat that each mode carries, and that of the free path needn't be the product of the other two. These medians follow whichever modes still carry the heat, so more scattering can raise them.", "Branches are counted from the lowest at each wavevector.", "The phonons' mesh has 225 wavevectors, and a listed mode's share of the heat is that of all its equivalent wavevectors together. The modes nearest Γ also stand for the longer waves that the mesh misses, so their shares, and those of the lowest frequencies, depend on the mesh.", "Tunnelling between branches is in the conductivity, and is left out of the shares of the heat and of the medians.", "An element's sites are numbered in the order in which the structure lists them.", "Wavevectors q are in the reciprocal axes of the conventional cell.", "The remaining notes are on the crystal's structure and ground state.", "The gap of a halide in r²SCAN is typically 25 to 35% too narrow, by our tests."], "caution": "Some of these results are doubtful; see the notes after them.", "structure": {"cell": {"a": 8.958, "c": 4.358}, "sites": [["Mg", "6g", 0.3389, 0, 0], ["Zn", "1a", 0, 0, 0], ["Zn", "2d", "1/3", "2/3", 0.4975], ["F", "6i", 0.1155, 0.8845, 0.7831], ["F", "6i", 0.2225, 0.7775, 0.2415], ["F", "6i", 0.4454, 0.5546, 0.7607]], "relaxed_in": "r²SCAN", "starting_structure": "a calculated one from the Alexandria database"}, "values": {"conductivity_W_per_m_K": 2.4, "conductivity_by_axis_W_per_m_K": {"a": 2.6, "b": 2.6, "c": 1.9}, "isotopically_pure_conductivity_W_per_m_K": 2.4, "conductivity_in_100_nm_grains_W_per_m_K": 2.2, "conductivity_by_axis_within_one_100_nm_grain_W_per_m_K": {"a": 2.4, "b": 2.4, "c": 1.7}, "frequency_below_which_heat_is_carried_in_100_nm_grains_cm-1": {"50%": 73, "90%": 247}, "percent_of_heat_by_the_lowest_three_branches_in_100_nm_grains": 53, "lattice_thermal_diffusivity_mm2_per_s": 0.68, "isochoric_heat_capacity_MJ_per_m3_K": 3.51, "heat_carriers": {"median_free_path_nm": 8.9, "median_speed_km_per_s": 2.8, "median_lifetime_ps": 2.6, "percent_of_heat_capacity_that_carries_half_the_heat": 0.69}, "frequency_below_which_heat_is_carried_cm-1": {"50%": 68, "90%": 221}, "percent_of_heat_by_frequency_cm-1": {"0 to 50": 33, "50 to 100": 36, "100 to 150": 13, "150 to 200": 5, "200 to 250": 4, "250 to 300": 2, "300 to 350": 2, "over 350": 4}, "percent_of_heat_by_branch": {"1": 19, "2": 23, "3": 17, "4": 11, "5": 2, "6": 6, "7 to 81": 23}, "modes_that_carry_the_most_heat": [{"branch": 2, "at": "q = (1/5, 0, 0)", "equivalent_wavevectors": 6, "frequency_cm-1": 32, "speed_km_per_s": 3.7, "lifetime_ps": 12, "percent_of_heat": 7.4}, {"branch": 3, "at": "q = (1/5, 0, 0)", "equivalent_wavevectors": 6, "frequency_cm-1": 57, "speed_km_per_s": 5.6, "lifetime_ps": 4.4, "percent_of_heat": 6.0}, {"branch": 1, "at": "q = (1/5, 0, 0)", "equivalent_wavevectors": 6, "frequency_cm-1": 26, "speed_km_per_s": 2.9, "lifetime_ps": 11, "percent_of_heat": 4.0}, {"branch": 1, "at": "q = (0, 1/5, 1/9)", "equivalent_wavevectors": 6, "frequency_cm-1": 36, "speed_km_per_s": 2.7, "lifetime_ps": 14, "percent_of_heat": 4.0}, {"branch": 1, "at": "q = (1/5, 0, 1/9)", "equivalent_wavevectors": 6, "frequency_cm-1": 35, "speed_km_per_s": 2.7, "lifetime_ps": 13, "percent_of_heat": 3.8}, {"branch": 3, "at": "q = (0, 0, 1/9)", "equivalent_wavevectors": 2, "frequency_cm-1": 39, "speed_km_per_s": 4.1, "lifetime_ps": 12, "percent_of_heat": 3.2}, {"branch": 2, "at": "q = (0, 1/5, 1/9)", "equivalent_wavevectors": 6, "frequency_cm-1": 42, "speed_km_per_s": 3.4, "lifetime_ps": 6.6, "percent_of_heat": 3.0}, {"branch": 2, "at": "q = (1/5, 0, 1/9)", "equivalent_wavevectors": 6, "frequency_cm-1": 40, "speed_km_per_s": 3.3, "lifetime_ps": 5.5, "percent_of_heat": 2.3}], "heat_capacity_weighted_anharmonic_linewidth_percent_of_frequency": 5.3, "cubic_forces_at_classical_thermal_displacements_percent_of_harmonic": 28, "four_phonon_percent_of_heat_carrying_phonons_scattering": 12, "tunnelling_percent_of_conductivity": 39}, "ground_state": {"method": "r²SCAN", "program": "dft", "energy_above_hull_meV_per_atom": 72, "magnetic_order": "none"}, "notes_on_the_results": {"notes": ["The conductivity would be 9% higher without four-phonon scattering, and unchanged in the relaxation-time approximation.", "Our own correction for the longest sound waves, which phono3py's mesh samples poorly, gives 10% of the conductivity.", "The grains' walls are taken to scatter every phonon. The conductivity in grains includes 0.92 W/(m K) of tunnelling, which was calculated again with the walls' scattering added to the modes' widths. The values by axis within one grain include tunnelling.", "Tunnelling isn't calculated again for the mean values without four-phonon scattering and with one isotope of each element, but is held at 0.92 W/(m K).", "By the fitted force constants, the lowest optical mode at Γ is 59 cm⁻¹, moving the atoms mostly along c, with 79% of its kinetic energy on Zn (73% on Zn1) and 16% on F (11% on F1); and the lowest mode of the waves that double the cell, at M, is 48 cm⁻¹, moving the atoms mostly along c, with 75% of its kinetic energy on Zn (74% on Zn1) and 24% on F (21% on F1). A mode can be low because its atoms are heavy, so these shares needn't show which atom is held most loosely.", "At 600 K its phonons are strongly damped. Heat then also shifts their frequencies, which is left out, and can change the value by a third or more.", "A separate calculation of its harmonic spectrum, by frozen waves, found no imaginary mode at its own wavevectors."]}, "run_times": {"this_property": ["Drawing of randomly displaced supercells: 2 s on 4 vCPUs (AMD EPYC).", "r²SCAN single point, 56 runs: from 4 s (81 atoms, 4 k-points) to 32 s (135 atoms, 4 k-points) on 16 vCPUs, summing to 13 min.", "r²SCAN DFPT permittivity and Born charges with their ground state (27 atoms, 36 k-points, further k-points of its own for the field's response): 21 s on 16 vCPUs (Intel Xeon).", "phono3py and FourPhonon, phonon Boltzmann transport with three-phonon scattering and randomly sampled four-phonon processes, after a fit of force constants to given forces (27 atoms, 225 three-phonon q-points): 5.2 min on 16 vCPUs (AMD EPYC).", "Together these used 4.9 vCPU-hours."]}}